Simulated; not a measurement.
{"formula": "Cu3V2F12·12H2O", "space_group": "P-1", "property": "electric field gradients and quadrupole couplings", "method": {"name": "r²SCAN+U (U = 1 eV on V)", "program": "dft", "known_error": "In our tests on 74 crystals, none a known magnet or with a U, 83 quadrupole couplings lay typically 10% from the measured ones, but small ones can be far off, and in four salts with nearly degenerate d orbitals Fe's Mössbauer splittings were mostly 1.6 to 3 times too large."}, "notes": ["The gradients are for atoms at rest. Vzz is the tensor's principal value of largest size. A coupling is the size of eQVzz/h, for the isotope's tabulated quadrupole moment Q (Stone, IAEA, INDC(NDS)-0833, 2021). A site's number counts its element's sites in the structure's order.", "The gradients are those of the magnetic state, whose order, uneven filling of the orbitals or slight distortion can give a site a gradient or an asymmetry that the structure's symmetry forbids. Where it makes a site's atoms differ, the largest is given. An NQR line leaves out the hyperfine field of that order, which would split it.", "Our tests had no ²H. Where water or a CH₃, NH₃ or NH₄ group turns, a measured coupling is an average, and can be far smaller.", "The remaining notes are on the crystal's structure and ground state.", "r²SCAN+U can choose the wrong magnetic order, or give one to a crystal that really has none."], "caution": "Some of these results are doubtful; see the notes after them.", "values": {"sites": {"Cu1": {"Vzz_1e21_V_per_m2": -16.8, "asymmetry": 0.14, "Vzz_axis": "at 87° to its shortest bond (to O)", "isotope": "63Cu", "quadrupole_coupling_size_MHz": 89.5, "highest_NQR_line_MHz": 44.9}, "Cu2": {"Vzz_1e21_V_per_m2": -20.9, "asymmetry": 0.15, "Vzz_axis": "at 90° to its shortest bond (to O)", "isotope": "63Cu", "quadrupole_coupling_size_MHz": 111, "highest_NQR_line_MHz": 55.8}, "Cu3": {"Vzz_1e21_V_per_m2": -16.0, "asymmetry": 0.12, "Vzz_axis": "at 89° to its shortest bond (to O)", "isotope": "63Cu", "quadrupole_coupling_size_MHz": 85.1, "highest_NQR_line_MHz": 42.6}, "V1": {"Vzz_1e21_V_per_m2": -7.62, "asymmetry": 0.7, "isotope": "51V", "quadrupole_coupling_size_MHz": 9.58, "highest_NQR_line_MHz": 1.95}, "V2": {"Vzz_1e21_V_per_m2": -8.33, "asymmetry": 0.32, "isotope": "51V", "quadrupole_coupling_size_MHz": 10.5, "highest_NQR_line_MHz": 2.22}, "O1": {"Vzz_1e21_V_per_m2": -13.4, "asymmetry": 0.61, "isotope": "17O", "quadrupole_coupling_size_MHz": 8.32, "highest_NQR_line_MHz": 2.35}, "O2": {"Vzz_1e21_V_per_m2": -12.4, "asymmetry": 0.62, "isotope": "17O", "quadrupole_coupling_size_MHz": 7.67, "highest_NQR_line_MHz": 2.16}, "O3": {"Vzz_1e21_V_per_m2": -12.9, "asymmetry": 0.61, "isotope": "17O", "quadrupole_coupling_size_MHz": 8.01, "highest_NQR_line_MHz": 2.26}, "O4": {"Vzz_1e21_V_per_m2": -11.5, "asymmetry": 0.79, "isotope": "17O", "quadrupole_coupling_size_MHz": 7.13, "highest_NQR_line_MHz": 1.95}, "O5": {"Vzz_1e21_V_per_m2": -12.6, "asymmetry": 0.67, "isotope": "17O", "quadrupole_coupling_size_MHz": 7.79, "highest_NQR_line_MHz": 2.17}, "O6": {"Vzz_1e21_V_per_m2": -14.4, "asymmetry": 0.56, "isotope": "17O", "quadrupole_coupling_size_MHz": 8.91, "highest_NQR_line_MHz": 2.54}, "H1": {"Vzz_1e21_V_per_m2": 3.22, "asymmetry": 0.15, "isotope": "2H", "quadrupole_coupling_size_MHz": 0.222, "highest_NQR_line_MHz": 0.175}, "H2": {"Vzz_1e21_V_per_m2": 3.15, "asymmetry": 0.11, "isotope": "2H", "quadrupole_coupling_size_MHz": 0.218, "highest_NQR_line_MHz": 0.17}, "H3": {"Vzz_1e21_V_per_m2": 3.61, "asymmetry": 0.13, "isotope": "2H", "quadrupole_coupling_size_MHz": 0.249, "highest_NQR_line_MHz": 0.195}, "H4": {"Vzz_1e21_V_per_m2": 3.22, "asymmetry": 0.13, "isotope": "2H", "quadrupole_coupling_size_MHz": 0.223, "highest_NQR_line_MHz": 0.174}, "H5": {"Vzz_1e21_V_per_m2": 3.19, "asymmetry": 0.11, "isotope": "2H", "quadrupole_coupling_size_MHz": 0.22, "highest_NQR_line_MHz": 0.171}, "H6": {"Vzz_1e21_V_per_m2": 3.74, "asymmetry": 0.12, "isotope": "2H", "quadrupole_coupling_size_MHz": 0.258, "highest_NQR_line_MHz": 0.201}, "H7": {"Vzz_1e21_V_per_m2": 3.18, "asymmetry": 0.13, "isotope": "2H", "quadrupole_coupling_size_MHz": 0.22, "highest_NQR_line_MHz": 0.172}, "H8": {"Vzz_1e21_V_per_m2": 2.8, "asymmetry": 0.12, "isotope": "2H", "quadrupole_coupling_size_MHz": 0.193, "highest_NQR_line_MHz": 0.151}, "H9": {"Vzz_1e21_V_per_m2": 3.35, "asymmetry": 0.11, "isotope": "2H", "quadrupole_coupling_size_MHz": 0.231, "highest_NQR_line_MHz": 0.18}, "H10": {"Vzz_1e21_V_per_m2": 3.62, "asymmetry": 0.12, "isotope": "2H", "quadrupole_coupling_size_MHz": 0.25, "highest_NQR_line_MHz": 0.195}, "H11": {"Vzz_1e21_V_per_m2": 3.09, "asymmetry": 0.11, "isotope": "2H", "quadrupole_coupling_size_MHz": 0.214, "highest_NQR_line_MHz": 0.166}, "H12": {"Vzz_1e21_V_per_m2": 3.41, "asymmetry": 0.14, "isotope": "2H", "quadrupole_coupling_size_MHz": 0.235, "highest_NQR_line_MHz": 0.185}, "F1": {"Vzz_1e21_V_per_m2": 5.23, "asymmetry": 0.95}, "F2": {"Vzz_1e21_V_per_m2": 5.59, "asymmetry": 0.83}, "F3": {"Vzz_1e21_V_per_m2": 4.56, "asymmetry": 0.29}, "F4": {"Vzz_1e21_V_per_m2": 5.11, "asymmetry": 0.07}, "F5": {"Vzz_1e21_V_per_m2": 6.31, "asymmetry": 0.63}, "F6": {"Vzz_1e21_V_per_m2": 4.39, "asymmetry": 0.55}}}, "structure": {"cell": {"a": 7.455, "b": 7.535, "c": 8.069, "alpha": 88.41, "beta": 90, "gamma": 86.58}, "sites": [["Cu", "1a", 0, 0, 0], ["Cu", "1e", 0.5, 0.5, 0], ["Cu", "1f", 0.5, 0, 0.5], ["V", "1d", 0.5, 0, 0], ["V", "1g", 0, 0.5, 0.5], ["O", "2i", 0.0105, 0.7586, 0.9083], ["O", "2i", 0.096, 0.923, 0.2155], ["O", "2i", 0.2546, 0.0194, 0.5805], ["O", "2i", 0.262, 0.466, 0.8989], ["O", "2i", 0.4037, 0.4252, 0.216], ["O", "2i", 0.4669, 0.7492, 0.4508], ["H", "2i", -0.0047, 0.7593, 0.787], ["H", "2i", 0.1027, 0.794, 0.2401], ["H", "2i", 0.1118, 0.674, 0.9336], ["H", "2i", 0.1706, 0.1043, 0.5207], ["H", "2i", 0.2181, 0.9646, 0.2273], ["H", "2i", 0.221, 0.3484, 0.9265], ["H", "2i", 0.2514, 0.0493, 0.6986], ["H", "2i", 0.2658, 0.4741, 0.7756], ["H", "2i", 0.2864, 0.4841, 0.2416], ["H", "2i", 0.3781, 0.6838, 0.5123], ["H", "2i", 0.392, 0.2953, 0.223], ["H", "2i", 0.4266, 0.333, 0.5569], ["F", "2i", 0.0477, 0.2654, 0.4188], ["F", "2i", 0.0848, 0.5892, 0.2896], ["F", "2i", 0.2542, 0.4947, 0.5835], ["F", "2i", 0.2786, 0.0953, 0.8948], ["F", "2i", 0.3958, 0.7787, 0.0301], ["F", "2i", 0.4011, 0.0776, 0.2217]], "relaxed_in": "r²SCAN+U (U = 1 eV on V)", "starting_structure": "a measured one from the Crystallography Open Database"}, "ground_state": {"method": "r²SCAN+U", "program": "dft", "energy_above_hull_meV_per_atom": 0, "magnetic_order": "ferrimagnetic", "kind_of_order_is_decided_in_this_method": false}, "notes_on_the_results": {"notes": ["By Löwdin's projections, Cu1's d orbitals hold 9.24 electrons, and dxy + dx²−y² − (dxz + dyz)/2 − dz² is −0.68, with z along the axis of Vzz; Cu2's d orbitals hold 9.23 electrons, and dxy + dx²−y² − (dxz + dyz)/2 − dz² is −0.70, with z along the axis of Vzz; Cu3's d orbitals hold 9.23 electrons, and dxy + dx²−y² − (dxz + dyz)/2 − dz² is −0.69, with z along the axis of Vzz. These counts move charge from anions to cations, so they compare only between sites with like neighbours, and to about 0.03 electron. A positive imbalance makes Vzz more positive, but uneven p orbitals, which aren't counted, often outweigh it.", "Where the asymmetry is near 1, Vzz's sign and axis say little.", "The remaining notes are on the crystal's structure and ground state.", "The magnetic order is undecided, since the lowest states are too close to rank with confidence.", "The electrons with a U may settle in several states, and this is the lowest that a search found in this cell.", "The crystal has moments on Cu, which has no U, and in our tests on such compounds the gap in r²SCAN+U was typically a third of HSE06's."]}, "run_times": {"this_property": ["r²SCAN+U single point with electric field gradients, with its SCF unconverged (53 atoms, 96 k-points, spin-polarised): 5.7 min on 16 vCPUs (AMD EPYC).", "r²SCAN+U single point with electric field gradients (53 atoms, 96 k-points, spin-polarised): 3.2 min on 16 vCPUs (AMD EPYC).", "r²SCAN+U single point, with its SCF unconverged (53 atoms, 96 k-points, spin-polarised): 6.7 min on 16 vCPUs (AMD EPYC).", "r²SCAN+U single point (53 atoms, 96 k-points, spin-polarised): 5.1 min on 32 vCPUs (AMD EPYC).", "Together these used 6.9 vCPU-hours."]}}